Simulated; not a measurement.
{"formula": "Cs2RbPaSe4", "space_group": "P2/m", "property": "relaxed structure and formation energy", "method": {"name": "r²SCAN+rVV10", "program": "dft", "known_error": "On compounds of Pa to Cm in our tests, with or without rVV10, it missed over 50 measured formation enthalpies by 0.07 to 0.08 eV per atom and 147 volumes by 2.2% on average. Its competing phases and elements may have used any of our builds. Put on one zero, their energies agreed within 0.13 meV per atom in nine of ten, but about one magnetic run in fifty ended in another state."}, "notes": ["A learned potential took the relaxation's first steps, and DFT finished it. No distortion of lower symmetry was looked for, except any that an order of spins or orbitals brings, so the crystal may be unstable against one.", "The values with spin–orbit coupling rest on a further run, with no atom moved. All the others leave it out. With Pa to Cm we haven't tested the coupling's effect on the formation energy against measurement, and it can differ much between functionals and between programs.", "The hull is built from a list of measured and predicted phases of these elements, in the same method. Most of those were relaxed by a learned potential and then loosely by DFT, which in a few left the potential's cell as it was.", "In our tests the cohesive energies of Th to Cm missed by up to 1 eV per atom.", "A label such as Cs1 counts that element's sites, in the structure's order.", "The formation energy is relative to bcc Cs, bcc Rb, tetragonal Pa and trigonal Se.", "Our list of phases has no other structure of this formula, so none was compared.", "Few compounds of Pa have been made, so a missing competing phase is likelier than usual.", "Protactinium has no stable isotope, so this crystal is radioactive.", "The gap in r²SCAN+rVV10 is typically 20 to 30% too narrow, by our tests.", "With spin–orbit coupling a gap in r²SCAN+rVV10 is usually too narrow, so it needn't be nearer the real one than the gap without."], "structure": {"cell": {"a": 8.201, "b": 4.399, "c": 8.574, "beta": 107.31}, "sites": [["Cs", "1a", 0, 0, 0], ["Cs", "1e", 0.5, 0.5, 0], ["Rb", "1f", 0, 0.5, 0.5], ["Pa", "1g", 0.5, 0, 0.5], ["Se", "2m", 0.295, 0, 0.6919], ["Se", "2n", 0.3081, 0.5, 0.3141]], "relaxed_in": "r²SCAN+rVV10", "before_relaxation": {"source": "a calculated one from the Alexandria database", "space_group": "P2/m", "cell": {"a": 8.374, "b": 4.481, "c": 8.678, "beta": 108.28}, "sites": [["Cs", "1a", 0, 0, 0], ["Cs", "1e", 0.5, 0.5, 0], ["Rb", "1f", 0, 0.5, 0.5], ["Pa", "1g", 0.5, 0, 0.5], ["Se", "2m", 0.299, 0, 0.6889], ["Se", "2n", 0.3103, 0.5, 0.3151]]}}, "values": {"formation_energy_eV_per_atom": -1.563, "energy_above_hull_meV_per_atom": 0, "cohesive_energy_eV_per_atom": 4.07, "band_gap_eV": 1.36, "gap_is_direct": false, "least_direct_gap_eV": 1.47, "density_g_per_cm3": 5.05, "volume_Å3_per_atom": 36.91, "magnetic_order": "none", "formation_energy_with_spin_orbit_eV_per_atom": -1.571, "band_gap_with_spin_orbit_eV": 1.09, "least_direct_gap_with_spin_orbit_eV": 1.24, "dimensions_of_bonding": 3, "is_polar": false, "nearest_neighbours_Å": {"Pa–Se": 2.68, "Rb–Se": 3.32, "Cs–Se": 3.46}, "neighbours": {"Cs1": "6 Se (4 at 3.80 and 2 at 4.08 Å) [CsSe₆ octahedron, angles 71 to 109°]", "Cs2": "6 Se (4 at 3.46 and 2 at 3.50 Å)", "Rb": "6 Se (4 at 3.32 and 2 at 3.36 Å)", "Pa": "6 Se (2 at 2.68 and 4 at 2.89 Å) [PaSe₆ octahedron, angles 81 to 99°]", "Se1": "1 Pa at 2.68 Å, 2 Rb at 3.32 Å and 3 Cs (2 at 3.46 and 1 at 4.08 Å)", "Se2": "2 Pa at 2.89 Å (99° apart), 1 Rb at 3.36 Å and 3 Cs (1 at 3.50 and 2 at 3.80 Å)"}, "lowest_mixture_of_other_formulas": [{"formula": "Cs3PaSe4", "space_group": "Cmmm", "share_of_atoms": 0.667, "formation_energy_eV_per_atom": -1.547, "structure_is_from": "Alexandria"}, {"formula": "Rb3PaSe4", "space_group": "P2/c", "share_of_atoms": 0.333, "formation_energy_eV_per_atom": -1.59, "structure_is_by_analogy": true}], "energy_above_that_mixture_meV_per_atom": -2}, "notes_on_the_results": {"notes": ["Through its 6 Se, Pa shares edges with 2 Pa. That count leaves out Cs and Rb.", "No moments survive from a start with parallel spins.", "The band gap is indirect, from the zone-boundary point k = (0.5, 0, −0.5) to the zone-boundary point k = (0.5, 0.5, 0). The least direct gap lies at the zone-boundary point k = (0.5, 0, −0.5). Here k is in the reciprocal axes of the conventional cell."]}, "run_times": {"relaxation_and_ground_state": ["The learned potential PET-MAD, first guess at the structure, which DFT may not use (8 atoms): 12 s on 4 vCPUs (AMD EPYC).", "r²SCAN+rVV10 single point, 2 runs (8 atoms): 9 s (24 k-points) and 16 s (36 k-points, spin-polarised) on 4 vCPUs (AMD EPYC).", "r²SCAN+rVV10 relaxation (8 atoms, 36 k-points, 7 steps): 22 s on 4 vCPUs (AMD EPYC).", "r²SCAN+rVV10 relaxation (8 atoms, 140 k-points, 2 steps): 9 s on 16 vCPUs (AMD EPYC).", "r²SCAN+rVV10 single point with band energies (8 atoms, 32 k-points, bands at 94 k-points): 10 s on 16 vCPUs (AMD EPYC).", "r²SCAN+rVV10 single point with band energies (8 atoms, 32 k-points, bands at 35 k-points): 15 s on 4 vCPUs (AMD EPYC).", "r²SCAN+rVV10+SOC single point with band energies, 2 runs (8 atoms, 24 k-points): 10 s (bands at 12 k-points) and 12 s (with a search for the band edges over many further k-points) on 16 vCPUs (AMD EPYC).", "Together these used 16 vCPU-minutes."]}}